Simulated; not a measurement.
{"formula": "Sc2(SeO3)2(SeO4)", "space_group": "P2_1/c", "property": "point defect", "of": {"defect": "F on O's site", "site": ["O", "4e", 0.2294, 0.5282, 0.4784]}, "method": {"name": "HSE06 supercell at one k-point, with the atoms held where r²SCAN left them after a search in PBEsol, and corrected for its size", "program": "VASP 6.6.1, with our DFT code for the band gap and the permittivities, and pydefect 0.10.1 for the correction", "known_error": "Twenty donors' levels were 0.13 eV from measured ones on average, but the eight deeper than 0.1 eV were 0.3 off and the worst 1.2."}, "notes": ["Only the nearest neighbours are listed, so longer bonds may be left out.", "The remaining notes are on the crystal's structure and ground state.", "The gap in r²SCAN is typically 20 to 30% too narrow, by our tests."], "caution": "Some of these results are doubtful; see the notes after them.", "structure": {"cell": {"a": 6.555, "b": 10.881, "c": 12.775, "beta": 104.01}, "sites": [["Sc", "4e", 0.1991, 0.1602, 0.409], ["Sc", "4e", 0.2688, 0.7093, 0.5368], ["Se", "4e", 0.1397, 0.6478, 0.7794], ["Se", "4e", 0.2869, 0.1039, 0.0454], ["Se", "4e", 0.3207, 0.5304, 0.1491], ["O", "4e", 0.0701, 0.1954, 0.0011], ["O", "4e", 0.0808, 0.2208, 0.7714], ["O", "4e", 0.0896, 0.5089, 0.815], ["O", "4e", 0.1236, 0.6305, 0.0864], ["O", "4e", 0.2294, 0.5282, 0.4784], ["O", "4e", 0.2734, 0.725, 0.8833], ["O", "4e", 0.2901, 0.6357, 0.6934], ["O", "4e", 0.3121, 0.0743, 0.5531], ["O", "4e", 0.4124, 0.1808, 0.9611], ["O", "4e", 0.4913, 0.1319, 0.3688]], "relaxed_in": "r²SCAN", "starting_structure": "a measured one from the Crystallography Open Database"}, "values": {"host_band_gap_eV": 5.67, "stable_charges": [1, 0, -1], "transition_levels": [{"charges": "+1/0", "above_valence_band_eV": 2.81, "below_conduction_band_eV": 2.85}, {"charges": "0/-1", "above_valence_band_eV": 3.43, "below_conduction_band_eV": 2.23}]}, "ground_state": {"method": "r²SCAN", "program": "our DFT code", "energy_above_hull_meV_per_atom": 0, "magnetic_order": "none"}, "notes_on_the_results": {"notes": ["Charges from +1 to −1 were calculated, in a supercell of 120 atoms whose images lie 12.7 Å apart. There, at one mean-value k-point, away from Γ, VASP relaxed 13 defect structures with PBEsol, and then, with r²SCAN, the best at each charge that the defect held. A relaxation stops, often at its first step in the second functional, once it is predicted to gain under 4 meV more in the first or 8 meV in the second, and that gain is counted. One that runs out of steps may have up to 50 meV left. The size correction (after Kumagai and Oba) uses a static permittivity of 6.9 to 11.3 by axis. Of three sites it is on the one that is lowest at a charge of +1, by 0.02 and 0.60 eV in PBEsol. Its other charges were started only there, and on another site its levels may differ. Of the ten sites that O has, only three were calculated.", "VASP then ran HSE06 on three of the defect's structures and on the perfect cell, with the atoms held. Those are the states that were stable in r²SCAN or might become so, and the hybrid hasn't tested any other charge. The valence-band top is the perfect cell's highest level, moved by r²SCAN's step from its k-point to the true top, and the gap of 5.7 eV is HSE06's by our DFT code.", "As the Fermi level rises through the gap, the defect's charge goes from +1 to 0, then −1. (+1/0) lies 2.81 eV above the valence-band top and 2.85 eV below the conduction-band bottom. (0/−1) lies 3.43 eV above the valence-band top and 2.23 eV below the conduction-band bottom.", "Counting from the valence-band top, the study from r²SCAN's energies, in the same gap, has (+1/0) at 2.70 eV; (0/−1) at 3.33 eV.", "At a charge of +1, it has 1 Se at 1.86 Å and 1 Sc at 2.27 Å, where O had 1 Se at 1.67 Å and 1 Sc at 2.10 Å. At a charge of 0, with one unpaired electron and 63% of the atoms' spin on one Se, it has 1 Sc at 1.95 Å, where O had 1 Se at 1.67 Å and 1 Sc at 2.10 Å (of which 1 Se is now 2.57 Å away), and lies 0.5 Å off the site. At a charge of −1, it has 1 Sc at 1.93 Å, where O had 1 Se at 1.67 Å and 1 Sc at 2.10 Å (of which 1 Se is now 3.11 Å away), and lies 1.4 Å off the site.", "HSE06 often makes so wide a gap too narrow, by a few tenths of an eV or, in the widest, by over 2 eV, so levels may lie further from one edge or both than is given, and one just inside the true gap may be missed."]}, "run_times": {"this_property": ["Our DFT code, r²SCAN single point (60 atoms, 16 k-points): 17 s on 16 vCPUs (AMD EPYC).", "Our DFT code, HSE06 single point with band energies (60 atoms, 6 k-points, bands at 4 k-points): 6.6 min on 32 vCPUs (AMD EPYC).", "Our DFT code, r²SCAN single point with band energies (60 atoms, 30 k-points, bands at 4 k-points): 25 s on 16 vCPUs (AMD EPYC).", "Our DFT code, r²SCAN DFPT Γ-point phonons, permittivity and Born charges with their ground state (60 atoms, 16 k-points, further k-points of its own for the field's response): 7.9 min on 16 vCPUs (AMD EPYC).", "pydefect, finite-size charge corrections, 14 runs: 2 to 3 s each on 4 vCPUs, summing to 34 s.", "Its runs, timed or not, include those on the perfect crystal, and the semilocal search for the defect's structures."]}}